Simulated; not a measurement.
{"formula": "MgNiSi2O6", "space_group": "C2/c", "property": "magnetic ground state among collinear orders", "method": {"name": "r²SCAN+U (U = 2.4 eV on Ni)", "program": "dft", "known_error": "On oxides and halides with a U in our tests, it told rightly whether a magnet has a net moment or is an antiferromagnet in 158 of 184, missed measured ordered moments by 0.3 μB on average, and gave an order to 10 of 11 that really have none. Its competing phases and elements may have used one too. Put on one zero, their energies agreed within 0.13 meV per atom in nine of ten, but about one magnetic run in fifty ended in another state."}, "notes": ["The moments are spins alone, and a site's is that within a sphere whose radius is about 0.4 of its atom's shortest bond.", "A label such as O1 counts that element's sites, in the structure's order.", "In our tests on oxides of divalent Mn or Ni, the gap in r²SCAN with a U was mostly too narrow, by up to 1.8 eV."], "caution": "Some of these results are doubtful; see the notes after them.", "structure": {"cell": {"a": 9.393, "b": 8.787, "c": 4.976, "beta": 102.12}, "sites": [["Mg", "4e", 0, 0.2687, 0.25], ["Ni", "4e", 0, 0.9057, 0.25], ["Si", "8f", 0.2007, 0.4097, 0.7891], ["O", "8f", 0.1227, 0.0919, 0.1412], ["O", "8f", 0.121, 0.2656, 0.6328], ["O", "8f", 0.1463, 0.4408, 1.0835]], "relaxed_in": "r²SCAN+U (U = 2.4 eV on Ni)", "starting_structure": "a calculated one from the Materials Project"}, "values": {"magnetic_order": "antiferromagnetic", "kind_of_order_is_decided_in_this_method": true, "net_moment_μB_per_formula_unit": 0.0, "site_moments_μB": {"Ni": [1.72, -1.72], "O1": [0.06, -0.06], "O2": [0.03, -0.03]}, "list_of_orders": [{"order": "the ground state's order (spins opposed in none of the Ni–Ni pairs at 2.99 Å, all at 5.55 Å and all at 6.43 Å)", "energy_meV_per_magnetic_atom": -1.6}, {"order": "spins opposed in none of the Ni–Ni pairs at 2.99 Å, half at 5.55 Å and half at 6.43 Å", "energy_meV_per_magnetic_atom": -0.9}, {"order": "parallel spins", "energy_meV_per_magnetic_atom": 0}, {"order": "spins opposed in half of the Ni–Ni pairs at 2.99 Å, all at 5.55 Å and half at 6.43 Å", "energy_meV_per_magnetic_atom": 0.1}, {"order": "spins opposed in all of the Ni–Ni pairs at 2.99 Å, all at 5.55 Å and none at 6.43 Å", "energy_meV_per_magnetic_atom": 1.8}]}, "ground_state": {"method": "r²SCAN+U", "program": "dft", "energy_above_hull_meV_per_atom": 14}, "notes_on_the_results": {"notes": ["By their coarse meshes of k-points, the list's energies can be several meV off.", "The crystal's relaxation moved far from the starting structure.", "Spins are parallel out to 4.98 Å, and opposed in all of the Ni–Ni pairs at 5.55 Å and in all at 6.37 Å. The spins form alternating (100) layers, 4.6 Å apart.", "This is the lowest state found from 16 collinear starts. The list's distances and energies, per Ni, are from rougher runs with fewer k-points, on the structure relaxed from parallel spins. With the full k-points, and relaxed only where that promised a gain, this state lies 1.6 meV per Ni below parallel spins. Relaxing this order promised next to no gain, so its structure is the one to which the parallel start relaxed. The list leaves out further states, from +1.0 up."]}}